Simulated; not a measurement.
{"material": "amorphous SiO₂/largely crystalline HfO₂ with an oxide layer of 75% Ti and 25% Ge", "family": "dipole layers between amorphous silica and largely crystalline hafnia", "design": {"dopant": "Ti", "codopant": "Ge", "share": 25}, "added_cations_1e14_per_cm2": {"Ge": 1.81, "Ti": 5.44}, "method": "Learned potentials made this structure. NEP89 quenched the two films, and PET-MAD relaxed them, and then, with every mass set to 25 u, melted the middle of the stack at 5000 K, held it at 3200 K for 4.5 ps, cooled it to 1400 K in 9 ps and then to 100 K, and relaxed it. r²SCAN at 500 eV (PAW, Γ point, dipole correction) then relaxed it for up to 12 steps, towards 0.12 eV/Å. Atoms tagged 0 stayed where the potentials put them, and those tagged 2 moved as one body. The undoped stacks' and crystalline oxides' values were calculated beforehand in the DFT code, with the same PAW files. A threshold shift is the vacuum step of a blank, which is the same stack with a layer of HfO₂, less this stack's.", "check_against_measurements": "This method missed its check: for six elements, differences between mean shifts were 0.32 V off, where 0.25 was allowed and predicting no change gives 0.44. That supports a large change's direction, and not its size. The other quantities are unchecked. No measured shift was compared for Ge. Measured with Ti alone, in other stacks: about +0.25 V for 1 nm of its oxide (Maeng et al., Applied Physics Letters 96, 082905, 2010).", "limits": "There is no silicon channel, gate metal or fixed charge, and the layer was put at the interface by hand. The potentials have no explicit long-range electrostatics. PET-MAD's energies favour large dipoles more than r²SCAN's do, so it probably exaggerates differences between layers. The slab's free faces can set its gap. The melt's height is fixed by an assumed volume for each oxide, which the added thickness mostly repeats.", "note": "This is one small glass. Its step scatters from glass to glass by 0.6 to 1.2 V, depending on the layer, so only the mean of many is a prediction. A state's shares are as the DFT code divides it among the atoms, and another division would give other shares.", "zero_of_the_shifts": "The blank only adds HfO₂ to HfO₂, which should shift nothing, yet its vacuum step lies 0.26 ± 0.05 V from that of the stack with no layer, for an unknown cause. So the zero of these shifts is unsure by about that much, and those from the blank were mostly more negative than the measured ones. This layer's mean shift is negative from the blank and positive from the stack with no layer, so the calculation doesn't show which way it moves a threshold.", "threshold_shift_of_all_cells_V": {"mean": -0.078, "standard_error": 0.054, "cells": 124, "mean_from_the_stack_with_no_layer": 0.187}, "r2SCAN": {"vacuum_step_hafnia_less_silica_eV": -1.763, "slab_gap_eV": 3.198, "highest_filled_state_shares": {"O": 0.96, "Si": 0.02, "Hf": 0.0, "Ti": 0.0, "Ge": 0.01}, "lowest_empty_state_shares": {"O": 0.19, "Si": 0.0, "Hf": 0.03, "Ti": 0.77, "Ge": 0.0}, "threshold_shift_V": 0.155, "largest_force_left_eV_per_angstrom": 0.096, "dopants": {"Ge": {"effective_coordination_number": 4.27, "oxygen_bond_angstrom": 1.788, "share_of_its_oxygens_on_Si": 0.44, "share_of_its_oxygens_on_Hf": 0.44}, "Ti": {"effective_coordination_number": 4.69, "oxygen_bond_angstrom": 1.896, "share_of_its_oxygens_on_Si": 0.32, "share_of_its_oxygens_on_Hf": 0.68}}, "Si_O_Si_bridges": 39, "oxygens_on_one_Si": 18, "O_O_bonds": 0}, "structure_from_the_learned_potentials": {"cell_angstrom": [10.5, 10.5, 29.0], "elements": "O O O Si O Si O Si O O O Si Si O Si O Si O O Si O O O Si Si O O O Si Si O Si O Si O Si O Si O Si O O Si O Si O O O O Si O O O O O O O O O O Si O Si O Si O O O O O Si O Hf Hf O Hf O O O O O O Hf O Hf Hf O Hf O Hf O O O O O Hf Hf Hf O O Hf O Hf O O O O Hf Hf O O O Hf O O O Hf O O Hf O O O Hf O O O O O O Hf O Hf O O O Hf O O Hf O O Hf O O O O Ti O Ti Ti O Ge O O O Ti O Ge O Ti O O O Ti O O O", "tags": "111010011010001111101001000000111001010101100100101101010011110010001110222112122122121111221112111212121121212122121122212221212111212212121221111111111111111111111111", "positions_angstrom": [[2.56, 5.695, 9.948], [3.228, 0.19, 12.288], [4.533, 0.393, 9.899], [3.048, 6.274, 8.525], [5.762, 6.625, 10.465], [3.704, 4.766, 6.06], [3.866, 1.414, 7.57], [4.622, 0.176, 11.516], [2.028, 6.052, 14.703], [5.513, 8.206, 5.445], [5.902, 4.498, 11.736], [8.765, 9.824, 6.378], [5.03, 0.634, 8.387], [2.208, 0.648, 5.621], [2.516, 2.178, 16.626], [5.521, 1.372, 12.171], [5.705, 7.495, 9.074], [7.643, 0.968, 13.799], [8.919, 1.773, 9.708], [8.962, 6.721, 6.569], [3.78, 6.222, 12.19], [8.94, 5.704, 7.848], [10.147, 10.12, 5.533], [2.335, 5.949, 11.524], [7.987, 1.631, 8.364], [7.657, 6.452, 5.598], [0.04, 3.918, 9.006], [5.44, 9.821, 7.495], [5.764, 9.775, 5.888], [8.961, 4.293, 8.645], [2.178, 9.478, 10.067], [7.737, 1.59, 15.279], [0.945, 1.311, 9.39], [3.611, 1.467, 5.97], [2.461, 5.691, 5.457], [5.355, 6.023, 11.936], [8.666, 0.412, 7.567], [7.141, 1.307, 12.292], [1.766, 6.825, 7.704], [0.975, 10.189, 9.185], [6.324, 6.992, 7.642], [7.971, 4.432, 9.922], [1.935, 0.212, 13.254], [6.371, 1.542, 8.437], [6.106, 6.777, 6.037], [8.336, 5.318, 12.318], [8.414, 3.063, 7.715], [5.112, 5.533, 5.634], [7.754, 5.606, 15.069], [1.471, 6.856, 6.094], [6.641, 8.754, 9.571], [10.264, 9.332, 9.958], [4.819, 0.511, 5.293], [1.506, 9.287, 17.874], [8.879, 8.308, 6.974], [1.54, 1.78, 13.519], [3.632, 4.993, 7.68], [3.628, 3.132, 5.647], [1.454, 1.039, 16.141], [7.604, 0.102, 11.303], [6.941, 9.122, 11.144], [6.037, 6.581, 13.331], [1.202, 9.896, 6.04], [1.726, 8.403, 5.56], [7.489, 4.239, 11.458], [1.096, 9.805, 7.644], [4.09, 7.516, 8.723], [7.354, 10.024, 5.561], [7.766, 2.738, 11.953], [0.012, 2.805, 11.471], [10.401, 2.456, 9.891], [10.402, 6.494, 5.827], [4.145, 9.415, 23.273], [9.402, 9.41, 23.285], [5.292, 0.662, 23.707], [2.827, 9.427, 19.459], [1.685, 0.635, 20.075], [0.365, 2.41, 21.888], [1.522, 7.699, 19.944], [5.617, 5.914, 21.888], [5.288, 4.165, 23.702], [4.202, 9.425, 17.824], [4.141, 5.912, 23.272], [8.148, 2.411, 21.702], [5.381, 0.629, 18.072], [1.483, 0.662, 22.17], [7.144, 4.146, 20.108], [8.762, 4.115, 16.146], [9.849, 10.065, 16.252], [7.812, 5.939, 19.409], [0.368, 9.412, 21.89], [8.143, 5.914, 21.701], [2.193, 9.763, 14.554], [9.26, 3.015, 18.023], [1.949, 4.21, 20.13], [1.477, 7.661, 22.166], [3.201, 5.504, 16.136], [2.795, 2.377, 19.64], [7.091, 7.714, 20.067], [2.851, 0.667, 23.646], [10.292, 1.374, 17.391], [0.045, 7.657, 23.7], [3.362, 5.706, 19.599], [5.287, 7.663, 23.704], [1.763, 4.636, 12.284], [6.676, 9.437, 18.143], [8.106, 0.663, 23.664], [8.034, 9.044, 16.509], [4.142, 2.412, 23.275], [4.167, 0.777, 19.614], [2.89, 5.909, 21.683], [6.951, 7.282, 17.117], [1.479, 4.16, 22.168], [2.896, 9.423, 21.685], [9.254, 0.635, 18.996], [5.623, 9.415, 21.893], [7.98, 2.362, 19.491], [2.324, 6.046, 17.875], [2.848, 4.164, 23.641], [9.399, 2.408, 23.285], [0.362, 5.909, 21.885], [9.711, 6.046, 19.239], [8.102, 7.663, 23.658], [6.733, 4.163, 22.184], [0.044, 4.159, 23.702], [4.129, 3.825, 18.882], [2.895, 2.41, 21.684], [7.505, 4.837, 17.653], [2.848, 7.664, 23.636], [6.922, 0.644, 20.042], [8.126, 9.479, 19.626], [6.411, 2.417, 18.219], [9.397, 5.908, 23.284], [1.57, 2.435, 18.007], [8.101, 4.162, 23.658], [8.151, 9.42, 21.702], [0.44, 7.193, 18.189], [0.049, 0.66, 23.705], [10.307, 4.314, 14.414], [6.737, 0.664, 22.187], [4.085, 7.714, 19.568], [5.622, 2.413, 21.894], [6.732, 7.664, 22.185], [7.897, 8.078, 11.92], [1.298, 7.2, 11.724], [0.701, 9.943, 12.497], [4.56, 7.213, 16.317], [1.149, 9.492, 16.047], [7.098, 3.032, 15.531], [8.142, 6.859, 13.257], [0.742, 3.366, 13.025], [5.359, 5.888, 18.697], [0.3, 6.115, 15.013], [9.188, 8.445, 18.219], [10.192, 5.6, 16.634], [3.976, 1.611, 16.992], [5.238, 7.827, 17.986], [5.152, 4.804, 16.16], [0.955, 8.813, 11.196], [5.428, 9.278, 11.79], [6.332, 6.656, 15.401], [2.611, 3.593, 15.893], [9.306, 2.034, 15.695], [0.661, 7.735, 16.099], [5.735, 4.213, 17.77], [9.828, 7.055, 13.9], [7.387, 8.165, 14.829], [7.174, 0.42, 16.28]]}, "structure_after_r2SCAN": {"cell_angstrom": [10.5, 10.5, 29.0], "elements": "O O O Si O Si O Si O O O Si Si O Si O Si O O Si O O O Si Si O O O Si Si O Si O Si O Si O Si O Si O O Si O Si O O O O Si O O O O O O O O O O Si O Si O Si O O O O O Si O Hf Hf O Hf O O O O O O Hf O Hf Hf O Hf O Hf O O O O O Hf Hf Hf O O Hf O Hf O O O O Hf Hf O O O Hf O O O Hf O O Hf O O O Hf O O O O O O Hf O Hf O O O Hf O O Hf O O Hf O O O O Ti O Ti Ti O Ge O O O Ti O Ge O Ti O O O Ti O O O", "tags": "111010011010001111101001000000111001010101100100101101010011110010001110222112122122121111221112111212121121212122121122212221212111212212121221111111111111111111111111", "positions_angstrom": [[2.577, 5.677, 9.939], [3.286, 0.165, 12.24], [4.555, 0.373, 9.894], [3.048, 6.274, 8.525], [5.79, 6.61, 10.428], [3.704, 4.766, 6.06], [3.866, 1.414, 7.57], [4.688, 0.16, 11.499], [2.096, 6.085, 14.581], [5.513, 8.206, 5.445], [5.91, 4.494, 11.717], [8.765, 9.824, 6.378], [5.03, 0.634, 8.387], [2.208, 0.648, 5.621], [2.589, 2.18, 16.454], [5.582, 1.349, 12.165], [5.704, 7.495, 9.055], [7.784, 0.907, 13.686], [8.934, 1.777, 9.698], [8.962, 6.721, 6.569], [3.814, 6.243, 12.164], [8.94, 5.704, 7.848], [10.147, 10.12, 5.533], [2.369, 5.945, 11.508], [7.987, 1.631, 8.364], [7.657, 6.452, 5.598], [0.04, 3.918, 9.006], [5.44, 9.821, 7.495], [5.764, 9.775, 5.888], [8.961, 4.293, 8.645], [2.187, 9.463, 10.054], [7.848, 1.59, 15.14], [0.964, 1.307, 9.384], [3.611, 1.467, 5.97], [2.461, 5.691, 5.457], [5.382, 6.026, 11.891], [8.666, 0.412, 7.567], [7.204, 1.292, 12.22], [1.766, 6.825, 7.704], [0.984, 10.183, 9.182], [6.324, 6.992, 7.642], [7.946, 4.431, 9.893], [2.004, 0.191, 13.199], [6.371, 1.542, 8.437], [6.106, 6.777, 6.037], [8.368, 5.312, 12.259], [8.414, 3.063, 7.715], [5.112, 5.533, 5.634], [7.826, 5.616, 14.947], [1.471, 6.856, 6.094], [6.65, 8.747, 9.526], [10.27, 9.337, 9.964], [4.819, 0.511, 5.293], [1.581, 9.288, 17.745], [8.879, 8.308, 6.974], [1.612, 1.757, 13.459], [3.632, 4.993, 7.68], [3.628, 3.132, 5.647], [1.522, 1.032, 16.007], [7.632, 0.111, 11.192], [6.989, 9.123, 11.077], [6.097, 6.607, 13.252], [1.202, 9.896, 6.04], [1.726, 8.403, 5.56], [7.493, 4.237, 11.429], [1.096, 9.805, 7.644], [4.09, 7.516, 8.723], [7.354, 10.024, 5.561], [7.795, 2.742, 11.917], [0.031, 2.791, 11.453], [10.417, 2.451, 9.868], [10.402, 6.494, 5.827], [4.232, 9.419, 23.108], [9.489, 9.414, 23.12], [5.379, 0.666, 23.542], [2.915, 9.436, 19.297], [1.758, 0.647, 19.9], [0.452, 2.414, 21.724], [1.611, 7.686, 19.788], [5.704, 5.918, 21.723], [5.375, 4.169, 23.537], [4.287, 9.42, 17.659], [4.228, 5.916, 23.107], [8.235, 2.414, 21.537], [5.462, 0.636, 17.881], [1.57, 0.666, 22.006], [7.21, 4.144, 19.942], [8.843, 4.12, 16.0], [9.923, 10.093, 16.124], [7.871, 5.945, 19.251], [0.455, 9.416, 21.725], [8.23, 5.918, 21.536], [2.324, 9.74, 14.488], [9.349, 3.029, 17.896], [2.03, 4.214, 19.964], [1.564, 7.665, 22.002], [3.27, 5.488, 15.985], [2.878, 2.389, 19.473], [7.151, 7.723, 19.906], [2.938, 0.671, 23.481], [10.381, 1.385, 17.28], [0.132, 7.66, 23.535], [3.436, 5.716, 19.436], [5.374, 7.666, 23.539], [1.83, 4.607, 12.245], [6.76, 9.452, 17.988], [8.193, 0.666, 23.499], [8.132, 9.067, 16.363], [4.229, 2.416, 23.11], [4.244, 0.783, 19.423], [2.978, 5.913, 21.518], [7.031, 7.298, 16.989], [1.566, 4.164, 22.003], [2.983, 9.427, 21.52], [9.311, 0.638, 18.844], [5.71, 9.419, 21.728], [8.049, 2.368, 19.332], [2.399, 6.046, 17.709], [2.935, 4.167, 23.476], [9.486, 2.412, 23.12], [0.45, 5.913, 21.72], [9.765, 6.051, 19.099], [8.189, 7.667, 23.493], [6.82, 4.167, 22.019], [0.132, 4.163, 23.538], [4.208, 3.834, 18.721], [2.982, 2.414, 21.519], [7.575, 4.837, 17.5], [2.936, 7.668, 23.471], [6.992, 0.652, 19.89], [8.191, 9.484, 19.468], [6.494, 2.416, 18.047], [9.484, 5.912, 23.119], [1.666, 2.462, 17.843], [8.188, 4.165, 23.493], [8.238, 9.424, 21.537], [0.5, 7.177, 18.05], [0.136, 0.663, 23.54], [10.366, 4.334, 14.319], [6.824, 0.667, 22.022], [4.163, 7.72, 19.414], [5.709, 2.416, 21.729], [6.819, 7.667, 22.02], [7.973, 8.094, 11.826], [1.318, 7.178, 11.697], [0.753, 9.91, 12.494], [4.645, 7.189, 16.183], [1.221, 9.492, 15.928], [7.195, 3.033, 15.336], [8.211, 6.875, 13.159], [0.806, 3.342, 12.974], [5.437, 5.897, 18.541], [0.368, 6.134, 14.9], [9.262, 8.443, 18.075], [10.264, 5.605, 16.52], [4.056, 1.62, 16.801], [5.32, 7.83, 17.836], [5.22, 4.779, 16.007], [0.968, 8.792, 11.176], [5.498, 9.265, 11.772], [6.406, 6.665, 15.279], [2.653, 3.597, 15.718], [9.404, 2.04, 15.572], [0.688, 7.745, 15.974], [5.811, 4.208, 17.61], [9.9, 7.066, 13.782], [7.474, 8.17, 14.707], [7.269, 0.44, 16.152]]}, "run_times": ["melt and quench of 2 cells with the learned potential PET-MAD, 64 runs (168 atoms): 2,078 to 5,121 s each on 4 vCPUs (AMD EPYC, Intel Xeon).", "r²SCAN relaxation, 128 runs (168 atoms): 101 to 669 s each on 16 vCPUs (AMD EPYC, Intel Xeon).", "HSE06 single point, 4 runs (168 atoms): 376 to 597 s each on 16 vCPUs (AMD EPYC)."]}